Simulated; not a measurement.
{"formula": "Na5Al3F14", "space_group": "P4/mnc", "property": "relaxed structure and ground state", "method": {"name": "r²SCAN0", "program": "dft", "in_general": "The crystal is relaxed with density functional theory in a plane-wave PAW code, using r²SCAN0, a hybrid of r²SCAN with a quarter of exact exchange, with spin. DFT starts from a learned potential's guess (PET-MAD or PET-OMat) where that lies near the starting structure, and from the starting structure too where the guess goes far. A few collinear magnetic orders are tried wherever a moment survives, and the relaxation keeps the starting symmetry unless such an order lowers it. All this is at 0 K, for perfectly ordered crystals, without zero-point energy, spin–orbit coupling, a Hubbard U or long-range dispersion forces. Here r²SCAN relaxes each crystal first and searches its magnetic orders. r²SCAN0 then relaxes it again on a coarser k-mesh, and its energy is corrected to the usual mesh by the change that r²SCAN shows between the two. In HSE06, where we tested it, that leaves an error of about 2 meV per atom in an insulator, and up to 20 in a metal. Where both functionals give a crystal no moments and a gap of over 0.15 eV, and r²SCAN shows that the coarser mesh displaces its structure, that is corrected in the same way."}, "structure": {"cell": {"a": 6.92, "c": 10.318}, "sites": [["Na", "2a", 0, 0, 0], ["Na", "8g", 0.221, 0.721, 0.25], ["Al", "2b", 0, 0, 0.5], ["Al", "4c", 0, 0.5, 0], ["F", "4e", 0, 0, 0.3277], ["F", "8h", 0.252, 0.5705, 0], ["F", "16i", 0.0399, 0.3198, 0.1205]], "relaxed_in": "r²SCAN0", "starting_structure": "a measured one from the Crystallography Open Database", "before_relaxation": {"space_group": "P4/mnc", "cell": {"a": 7.014, "c": 10.402}, "sites": [["Na", "2a", 0, 0, 0], ["Na", "8g", 0.2232, 0.7232, 0.25], ["Al", "2b", 0, 0, 0.5], ["Al", "4c", 0, 0.5, 0], ["F", "4e", 0, 0, 0.3289], ["F", "8h", 0.2523, 0.5642, 0], ["F", "16i", 0.0364, 0.3206, 0.1198]]}}, "values": {"volume_Å3_per_atom": 11.23, "density_g_per_cm3": 3.1, "formation_energy_eV_per_atom": -3.615, "band_gap_eV": 10.62, "least_direct_gap_eV": 10.65, "magnetic_order": "none"}, "measured": ["Measured at an unlisted temperature: a = 7.014 Å and c = 10.402 Å (Jacoboni et al., Journal of Solid State Chemistry, 1981; COD 9012139). The relaxed volume is 3.5% smaller. In the measured cell, the relaxed fractional coordinates put every atom within 0.05 Å of its measured place."], "notes_on_the_results": {"notes": ["Relaxed Na₅Al₃F₁₄: space group P4/mnc, 44 atoms in the primitive cell, 11.23 Å³ per atom, 3.10 g/cm³", "Neighbours: Na1 has 8 F at 2.55 Å [distorted NaF₈ cube]. Na2 has 8 F (4 at 2.23 to 2.26 and 4 at 2.59 to 2.79 Å) [2 more F at 3.33 Å]. Al1 and Al2 have 6 F at 1.78 to 1.81 Å [AlF₆ octahedron]. F1 has 1 Al at 1.78 Å and 4 Na at 2.59 Å. F2 has 2 Al at 1.78 and 1.81 Å (148° apart) and 2 Na at 2.79 Å. F3 has 1 Al at 1.78 Å and 3 Na (1 at 2.23, 1 at 2.26 and 1 at 2.55 Å). The shortest Na–Al distance is 3.37 Å, Al–Al 3.46 Å and Na–Na 3.48 Å.", "Formation energy: −3.615 eV per atom, from bcc Na (space group Im-3m), fcc Al (space group Fm-3m) and F₂ molecules.", "Magnetism: no moments.", "r²SCAN had relaxed the crystal to 11.40 Å³ per atom.", "Band gap (r²SCAN0): 10.62 eV, indirect, from M to Γ. The least direct gap is 10.65 eV, at Γ. On this structure r²SCAN's gap is 7.90 eV, and its least direct gap is 7.93 eV."]}, "run_times": {"this_calculation": ["The learned potential PET-MAD, first guess at the structure, which DFT may not use (44 atoms): 10 s on 4 vCPUs (Intel Xeon).", "r²SCAN single point, 3 runs (44 atoms): from 14 s (96 k-points) to 46 s (36 k-points, spin-polarised) on 16 vCPUs, summing to 1.7 min.", "r²SCAN single point (44 atoms, 8 k-points): 7 s on 4 vCPUs (AMD EPYC).", "r²SCAN relaxation (44 atoms, 36 k-points, 4 steps): 16 s on 16 vCPUs (Intel Xeon).", "r²SCAN0 relaxation (44 atoms, 8 k-points, 5 steps): 78 s on 16 vCPUs (Intel Xeon).", "r²SCAN single point with band energies, 2 runs (44 atoms, 36 k-points): 13 s (bands at 15 k-points) and 16 s (bands at 34 k-points) on 16 vCPUs (Intel Xeon).", "r²SCAN0 single point with band energies (44 atoms, 18 k-points, bands at 1 k-point): 49 s on 16 vCPUs (Intel Xeon).", "Together these used 74 vCPU-minutes."]}}